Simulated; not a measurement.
{"formula": "ZnTe", "space_group": "F-43m", "property": "relaxed structure and ground state", "method": {"name": "r²SCAN+rVV10", "program": "dft", "spin_orbit_shift_from": {"band gap": "r²SCAN+rVV10+SOC", "formation energy": "r²SCAN+rVV10+SOC"}, "in_general": "The crystal is relaxed with density functional theory in a plane-wave PAW code, using r²SCAN+rVV10, with spin. That is r²SCAN, a meta-GGA functional, with the nonlocal rVV10 term for dispersion forces. DFT starts from a learned potential's guess (PET-MAD or PET-OMat) where that lies near the starting structure, and from the starting structure too where the guess goes far. A few collinear magnetic orders are tried wherever a moment survives, and the relaxation keeps the starting symmetry unless such an order lowers it. All this is at 0 K, for perfectly ordered crystals, without zero-point energy, spin–orbit coupling or a Hubbard U."}, "values": {"volume_Å3_per_atom": 28.13, "density_g_per_cm3": 5.7, "formation_energy_eV_per_atom": -0.534, "cohesive_energy_eV_per_atom": 2.63, "band_gap_eV": 1.83, "least_direct_gap_eV": 1.83, "formation_energy_with_spin_orbit_eV_per_atom": -0.525, "band_gap_with_spin_orbit_eV": 1.56, "magnetic_order": "none"}, "structure": {"cell": {"a": 6.082}, "sites": [["Zn", "4a", 0, 0, 0], ["Te", "4c", 0.25, 0.25, 0.25]], "relaxed_in": "r²SCAN+rVV10", "starting_structure": "a measured one from the Crystallography Open Database", "before_relaxation": {"space_group": "F-43m", "cell": {"a": 6.079}, "sites": [["Zn", "4a", 0, 0, 0], ["Te", "4c", 0.25, 0.25, 0.25]]}}, "measured": ["Measured at an unlisted temperature: a = 6.089 Å (Juza et al., Zeitschrift für anorganische und allgemeine Chemie 285, 61, 1956; COD 1540181). The relaxed volume is 0.3% smaller.", "The calculation began from the structure of COD 1523214 (Baudour et al., Journal of Physics and Chemistry of Solids, 1989, doi:10.1016/0022-3697(89)90493-9)."], "notes_on_the_results": {"notes": ["Relaxed ZnTe: space group F-43m, 2 atoms in the primitive cell, 28.13 Å³ per atom, 5.70 g/cm³", "Neighbours: Zn has 4 Te at 2.63 Å [ZnTe₄ tetrahedron]. Te has 4 Zn at 2.63 Å.", "Formation energy: −0.534 eV per atom, from hcp Zn (space group P6_3/mmc) and trigonal Te (space group P3_121).", "Magnetism: no moments survive from a start with parallel spins.", "Band gap (r²SCAN+rVV10): 1.83 eV, direct, at Γ.", "Band gap in r²SCAN+rVV10, with spin–orbit coupling: 1.56 eV, against 1.83 eV without it. With it the gap is direct, or nearly so.", "In r²SCAN+rVV10 the coupling raises the formation energy by 0.009 eV per atom, to −0.525."]}, "run_times": {"this_calculation": ["r²SCAN+rVV10 single point, 3 runs (2 atoms): from 2 s (5×5×5 k-mesh) to 8 s (6×6×6 k-mesh, spin-polarised) on 4 vCPUs (Intel Xeon), summing to 16 s.", "r²SCAN+rVV10 relaxation (2 atoms, 6×6×6 k-mesh, 4 steps): 7 s on 4 vCPUs (Intel Xeon).", "r²SCAN+rVV10 single point with band energies, 2 runs (2 atoms, 6×6×6 k-mesh): 6 s (bands at 9 k-points) and 7 s (bands at 45 k-points) on 4 vCPUs (Intel Xeon).", "r²SCAN+rVV10+SOC single point with band energies, 2 runs (2 atoms, 5×5×5 k-mesh): 5 s (bands at 8 k-points) and 10 s (with a search for the band edges over many further k-points) on 4 vCPUs (Intel Xeon).", "Together these used 3.4 vCPU-minutes."]}}